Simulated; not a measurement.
{"formula": "SrNb4O6", "space_group": "P4/mmm", "property": "relaxed structure and formation energy", "method": {"name": "r²SCAN", "program": "dft", "known_error": "On oxides and halides in our tests, it missed measured formation enthalpies by 0.07 eV per atom and volumes by 1% on average. Its competing phases and elements may have used any of our builds. Put on one zero, their energies agreed within 0.13 meV per atom in nine of ten, but about one magnetic run in fifty ended in another state."}, "notes": ["A learned potential took the relaxation's first steps, and DFT finished it. No distortion of lower symmetry was looked for, except any that an order of spins or orbitals brings, so the crystal may be unstable against one.", "The hull is built from a list of measured and predicted phases of these elements, in the same method. Most of those were relaxed by a learned potential and then loosely by DFT, which in a few left the potential's cell as it was.", "In our tests the cohesive energies of 22 transition metals missed by 0.4 eV per atom on average, and a compound carries its elements' errors in proportion.", "The states at the Fermi level are averaged over about 0.1 eV.", "A label such as Nb1 counts that element's sites, in the structure's order.", "The formation energy is relative to fcc Sr (ferromagnetic in r²SCAN, unlike the real metal; the moments lower that metal by about 8 meV per Sr atom), bcc Nb and O₂ molecules.", "The relaxed crystal is itself among the listed phases, one from the Materials Project."], "structure": {"cell": {"a": 4.172, "c": 16.238}, "sites": [["Sr", "2g", 0, 0, 0.125], ["Nb", "1c", 0.5, 0.5, 0], ["Nb", "1d", 0.5, 0.5, 0.5], ["Nb", "2h", 0.5, 0.5, 0.2485], ["Nb", "4i", 0, 0.5, 0.3685], ["O", "2e", 0, 0.5, 0.5], ["O", "2f", 0, 0.5, 0], ["O", "2g", 0, 0, 0.3738], ["O", "2h", 0.5, 0.5, 0.119], ["O", "4i", 0, 0.5, 0.2378]], "relaxed_in": "r²SCAN", "before_relaxation": {"source": "a calculated one from the Materials Project", "space_group": "P4/mmm", "cell": {"a": 4.216, "c": 16.412}, "sites": [["Sr", "2g", 0, 0, 0.1245], ["Nb", "1c", 0.5, 0.5, 0], ["Nb", "1d", 0.5, 0.5, 0.5], ["Nb", "2h", 0.5, 0.5, 0.2477], ["Nb", "4i", 0, 0.5, 0.3685], ["O", "2e", 0, 0.5, 0.5], ["O", "2f", 0, 0.5, 0], ["O", "2g", 0, 0, 0.3701], ["O", "2h", 0.5, 0.5, 0.1197], ["O", "4i", 0, 0.5, 0.238]]}}, "values": {"formation_energy_eV_per_atom": -2.636, "energy_above_hull_meV_per_atom": 12, "cohesive_energy_eV_per_atom": 6.69, "band_gap_eV": 0.0, "states_at_fermi_level_per_eV_per_atom": 0.21, "unenhanced_sommerfeld_coefficient_mJ_per_K2_per_mol_of_atoms": 0.51, "density_g_per_cm3": 6.52, "volume_Å3_per_atom": 12.85, "magnetic_order": "none", "dimensions_of_bonding": 3, "is_polar": false, "nearest_neighbours_Å": {"Nb–O": 1.93, "Sr–O": 2.78}, "neighbours": {"Sr": "12 O (4 at 2.78, 4 at 2.91 and 4 at 2.95 Å) [SrO₁₂ cuboctahedron]", "Nb1": "6 O (2 at 1.93 and 4 at 2.09 Å) [NbO₆ octahedron]", "Nb2 and Nb4": "4 O at 2.09 to 2.14 Å and 8 Nb at 2.85 to 2.99 Å", "Nb3": "5 O (4 at 2.09 and 1 at 2.10 Å) and 4 Nb at 2.85 Å [NbO₅ square pyramid]", "O1 and O3": "4 Nb at 2.09 to 2.14 Å", "O2 and O4": "2 Nb at 1.93 to 2.10 Å (180° apart) and 4 Sr at 2.91 to 2.95 Å", "O5": "3 Nb (2 at 2.09 and 1 at 2.12 Å) and 2 Sr at 2.78 Å"}, "shortest_distances_of_other_pairs_Å": {"Sr–Nb": 3.57}, "lowest_mixture_of_other_formulas": [{"formula": "SrNb7O9", "space_group": "P4/mmm", "share_of_atoms": 0.618, "formation_energy_eV_per_atom": -2.498, "structure_is_by_analogy": true}, {"formula": "SrNb2O4", "space_group": "Pbcm", "share_of_atoms": 0.382, "formation_energy_eV_per_atom": -2.891, "structure_is_from": "the Materials Project"}], "energy_above_that_mixture_meV_per_atom": 12}, "notes_on_the_results": {"notes": ["Through its 12 O, Sr shares faces with 5 Sr and 8 Nb, and corners with 8 Sr and 4 Nb. Through its 4 to 6 O, each Nb shares faces with 0 to 8 Sr, and corners with 0 to 2 Sr and 6 to 12 Nb (Nb–O–Nb 85 to 180°).", "Another structure of this formula, in space group P4/mmm too but with its atoms arranged differently, lies 7 meV per atom below the crystal. That structure has a formation energy of −2.643 eV per atom and 12.8 Å³ per atom, and is listed with 11 atoms in its primitive cell. On its own mesh of k-points, that structure's gap is zero in r²SCAN.", "No lower state came from starting with parallel or opposed spins. The relaxation ended with a net 0.10 μB in its cell of 22 atoms, which counts as only a trace, so the final run had no spin."]}, "run_times": {"relaxation_and_ground_state": ["r²SCAN single point, 21 runs: from 8 s (22 atoms, 64 k-points, light settings) to 72 s (22 atoms, 64 k-points, spin-polarised, light settings) on 4 vCPUs, summing to 9.6 min.", "r²SCAN relaxation, 2 runs (22 atoms): 3 s (288 k-points, 4 steps) and 4 s (243 k-points, spin-polarised, 5 steps) on one H100 GPU.", "r²SCAN single point with band energies (22 atoms, 196 k-points, bands at 102 k-points): 40 s on 4 vCPUs (Intel Xeon 6975P-C).", "Together these used 41 vCPU-minutes and 7 s of an H100."]}}